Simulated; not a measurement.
{"formula": "C18H20CuN6O8", "space_group": "P-1", "property": "effective masses", "method": {"name": "r²SCAN+rVV10 without spin–orbit coupling or phonons, as the bare bands' conductivity masses, averaged over each edge's carriers at 300 K", "program": "The DFT code and BoltzTraP2 26.3.1"}, "notes": ["A carrier's mass is the harmonic mean over directions.", "The distance to the next band is the least at one k-point, among the states within 0.1 eV of the edge.", "A density-of-states mass is that of one band with both spins which would hold as many carriers.", "The moments are held in their order, which a real crystal may have lost at 300 K. Another order, even of nearly the same energy, can halve or double a heavy mass.", "Values are capped at 50 mₑ. A heavier mass is only rough, and the interpolation's noise can make it far too light.", "Coordinates of k are in the reciprocal axes of the conventional cell.", "The remaining notes are on the crystal's structure and ground state.", "r²SCAN binds monovalent Cu in oxides too weakly against divalent Cu and the metal, by about 0.1 eV for each Cu atom in our test against measurement. So it makes Cu₂O unstable against CuO and Cu, though the real one is stable.", "Without a U, the gap in r²SCAN+rVV10 of a compound with moments on an open d shell can be several times too narrow.", "r²SCAN+rVV10 can choose the wrong magnetic order, or give one to a crystal that really has none."], "caution": "Some of these results are doubtful; see the notes after them.", "values": {"electron_mass_mₑ": 18, "electron_masses_by_direction_mₑ": {"along [1−10]": 6.2, "at 7° from [110]": "over 50", "normal to the ab plane": "over 50"}, "electron_density_of_states_mass_mₑ": 7.4, "effective_density_of_conduction_states_at_300_K_per_cm3": 5e+20, "conduction_bottom_at": "zone-boundary point k = (0, 0, 0.5)", "distance_to_the_next_conduction_band_of_its_spin_eV": 1.08, "distance_to_the_conduction_bottom_of_the_other_spin_eV": 1.11, "hole_mass_mₑ": 30, "hole_masses_by_direction_mₑ": {"at 2° from a": 11, "at 7° from the normal to the ac plane": "over 50", "normal to the ab plane": "over 50"}, "hole_density_of_states_mass_mₑ": 8.6, "effective_density_of_valence_states_at_300_K_per_cm3": 6.3e+20, "valence_top_at": "zone-boundary point k = (0, 0.5, 0.5)", "distance_to_the_next_valence_band_of_its_spin_eV": 0.7, "distance_to_the_valence_top_of_the_other_spin_eV": 0.58}, "structure": {"cell": {"a": 6.122, "b": 6.78, "c": 11.851, "alpha": 82.87, "beta": 89.21, "gamma": 71.63}, "sites": [["Cu", "1a", 0, 0, 0], ["C", "2i", 0.0024, 0.7836, 0.4529], ["C", "2i", 0.0457, 0.8761, 0.2477], ["C", "2i", 0.0614, 0.3274, 0.3523], ["C", "2i", 0.148, 0.2426, 0.4618], ["C", "2i", 0.1749, 0.6139, 0.6716], ["C", "2i", 0.2368, 0.7345, 0.4766], ["C", "2i", 0.2833, 0.5142, 0.786], ["C", "2i", 0.3103, 0.0104, 0.7998], ["C", "2i", 0.3198, 0.6492, 0.5854], ["O", "2i", 0.1538, 0.5053, 0.8697], ["O", "2i", 0.2174, 0.2015, 0.0607], ["O", "2i", 0.2811, 0.7382, 0.0178], ["O", "2i", 0.4995, 0.4447, 0.7921], ["N", "2i", 0.0803, 0.1379, 0.6599], ["N", "2i", 0.0945, 0.044, 0.8418], ["N", "2i", 0.3087, 0.0667, 0.6894], ["H", "2i", 0.1009, 0.3041, 0.0996], ["H", "2i", 0.1781, 0.3515, 0.2861], ["H", "2i", 0.2311, 0.8224, 0.2469], ["H", "2i", 0.2381, 0.2864, -0.0091], ["H", "2i", 0.2526, 0.6324, 0.9761], ["H", "2i", 0.3303, 0.1953, 0.4817], ["H", "2i", 0.3539, 0.7624, 0.4118], ["H", "2i", 0.3665, 0.6642, 0.0905], ["H", "2i", 0.4665, 0.9424, 0.8519], ["H", "2i", 0.5011, 0.6075, 0.6061]], "relaxed_in": "r²SCAN+rVV10", "starting_structure": "a measured one from the Crystallography Open Database"}, "ground_state": {"method": "r²SCAN+rVV10", "program": "dft", "energy_above_hull_meV_per_atom": 205, "magnetic_order": "ferromagnetic", "kind_of_order_is_decided_in_this_method": false}, "notes_on_the_results": {"notes": ["Electrons, whose edge lies at the zone-boundary point k = (0, 0, 0.5): 6.25 mₑ along [1−10], 110 at 7° from [110] and 1500 normal to the ab plane, with a harmonic mean of 17.7. Their density-of-states mass, that of one band with both spins which would hold as many carriers as all their valleys do, is 7.38 mₑ. At the edge's own wavevector, the next band of its spin lies 1.19 eV higher. Among the states within 0.1 eV of the edge, that vertical distance falls to about 1.08 eV. The other spin's edge lies about 1.11 eV higher.", "Holes, whose edge lies at the zone-boundary point k = (0, 0.5, 0.5): 10.8 mₑ at 2° from a, 170 at 7° from the normal to the ac plane and 1500 normal to the ab plane, with a harmonic mean of 30.2. Their density-of-states mass, that of one band with both spins which would hold as many carriers as all their valleys do, is 8.58 mₑ. At the edge's own wavevector, the next band of its spin lies 0.96 eV lower. Among the states within 0.1 eV of the edge, that vertical distance falls to about 0.70 eV. The other spin's edge lies about 0.58 eV lower.", "HSE06 puts the valence top at zone-boundary point k = (0.5, 0, −0.5), so the holes' masses may differ from these.", "The gap of these bands, 1.41 eV, is well under HSE06's, 3.80, but HSE06 can overstate the gaps of such compounds, so either may be the nearer.", "The remaining notes are on the crystal's structure and ground state.", "The magnetic order is undecided, since the lowest states are too close to rank with confidence.", "The gap depends on the order: in r²SCAN+rVV10 and on the same k-points, another state, with opposed spins and no net moment, has a gap that is 0.08 eV wider."], "on_the_method": {"known_error": "We have no test on magnets or on crystals of molecules or on bands as narrow as its electrons' and holes', whose masses depend strongly on the functional, and whose real carriers often hop as small polarons."}}, "run_times": {"this_property": ["r²SCAN+rVV10 single point with band energies, 4 runs (53 atoms, 96 k-points, spin-polarised): from 39 s (bands at 93 k-points) to 71 s (bands at 320 k-points) on 16 vCPUs, summing to 3.9 min.", "BoltzTraP2, band interpolation and Boltzmann transport (53 atoms, 2 bands, 117 irreducible k-points): 2 s on 4 vCPUs (AMD EPYC).", "Together these used 63 vCPU-minutes."]}}